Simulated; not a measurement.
{"material": "amorphous SiO₂/largely crystalline HfO₂ with an oxide layer of 75% U and 25% Yb", "family": "dipole layers between amorphous silica and largely crystalline hafnia", "design": {"dopant": "U", "codopant": "Yb", "share": 25}, "added_cations_1e14_per_cm2": {"U": 5.44, "Yb": 1.81}, "method": "Learned potentials made this structure. NEP89 quenched the two films, and PET-MAD relaxed them, and then, with every mass set to 25 u, melted the middle of the stack at 5000 K, held it at 3200 K for 4.5 ps, cooled it to 1400 K in 9 ps and then to 100 K, and relaxed it. r²SCAN in VASP at 420 eV (PAW, Γ point, dipole correction) then relaxed it for up to 12 steps, towards 0.12 eV/Å. Atoms tagged 0 stayed where the potentials put them, and those tagged 2 moved as one body. A threshold shift is the vacuum step of a blank, which is the same stack with a layer of HfO₂, less this stack's. The learned potential is poor for open 4f shells, so it melted Lu in place of Yb, and only the DFT relaxation tells the two apart. There Yb is trivalent, with its 4f electrons held in the core, so their levels are left out of the gap. Our DFT code has no PAW file of Eu, Gd or Yb with 4f in the core, so VASP calculated these cells. The undoped ones are our DFT code's.", "check_against_measurements": "This method missed its check: for six elements, differences between mean shifts were 0.32 V off, where 0.25 was allowed and predicting no change gives 0.44. That supports a large change's direction, and not its size. The other quantities are unchecked. No measured shift was compared for U. No measured shift was compared for Yb.", "limits": "There is no silicon channel, gate metal or fixed charge, and the layer was put at the interface by hand. The potentials have no explicit long-range electrostatics. PET-MAD's energies favour large dipoles more than r²SCAN's do, so it probably exaggerates differences between layers. The slab's free faces can set its gap. The melt's height is fixed by an assumed volume for each oxide, which the added thickness mostly repeats.", "note": "This is one small glass. Its step scatters from glass to glass by 0.6 to 1.2 V, depending on the layer, so only the mean of many is a prediction. A state's shares are of its weight inside VASP's PAW spheres, and another division would give other shares.", "zero_of_the_shifts": "The blank only adds HfO₂ to HfO₂, which should shift nothing, yet its vacuum step lies 0.26 ± 0.05 V from that of the stack with no layer, for an unknown cause. So the zero of these shifts is unsure by about that much, and those from the blank were mostly more negative than the measured ones. This layer's mean shift is negative from the blank and positive from the stack with no layer, so the calculation doesn't show which way it moves a threshold.", "threshold_shift_of_all_cells_V": {"mean": -0.079, "standard_error": 0.065, "cells": 127, "mean_from_the_stack_with_no_layer": 0.186}, "r2SCAN": {"vacuum_step_hafnia_less_silica_eV": -1.423, "slab_gap_eV": 1.871, "highest_filled_state_shares": {"Si": 0.0, "O": 0.85, "Hf": 0.05, "U": 0.1, "Yb": 0.01}, "lowest_empty_state_shares": {"Si": 0.0, "O": 0.03, "Hf": 0.0, "U": 0.97, "Yb": 0.0}, "threshold_shift_V": -0.057, "largest_force_left_eV_per_angstrom": 0.224, "dopants": {"U": {"effective_coordination_number": 5.08, "oxygen_bond_angstrom": 2.057, "share_of_its_oxygens_on_Si": 0.17, "share_of_its_oxygens_on_Hf": 0.63}, "Yb": {"effective_coordination_number": 5.05, "oxygen_bond_angstrom": 2.195, "share_of_its_oxygens_on_Si": 0.27, "share_of_its_oxygens_on_Hf": 0.64}}, "Si_O_Si_bridges": 43, "oxygens_on_one_Si": 10, "O_O_bonds": 0}, "structure_from_the_learned_potentials": {"cell_angstrom": [10.5, 10.5, 30.0], "elements": "Si O Si O O O O O O Si O O Si O O O Si O O O Si O O O Si O O O O O Si O Si Si Si Si Si Si O O O O O Si Si O O O Si O O Si O Si Si O O Si O Si O O O O Si O O O O O Si O O Hf O O O O O O O O Hf Hf O Hf O O Hf O O O O O O O O O Hf Hf Hf Hf Hf Hf Hf O Hf O O O O O Hf Hf Hf Hf O O O Hf O O O Hf O O O Hf O O O O O Hf Hf O O O O Hf O Hf O O O O O O O U O Yb O U O O O U Yb O O U O O U O O O U O O O O", "tags": "00101001100001000111111100000101000011100011011011010110011001000110111021122122111211212121211222121211122111121121221122221122221212211212122111111111111111111111111111111", "positions_angstrom": [[4.132, 8.754, 5.924], [2.688, 8.373, 5.223], [2.919, 9.996, 14.65], [7.721, 10.191, 6.286], [8.153, 8.012, 12.605], [3.812, 10.216, 6.532], [1.936, 1.716, 6.043], [6.163, 1.8, 10.121], [5.363, 0.946, 12.394], [5.612, 3.394, 6.636], [0.353, 2.418, 8.133], [10.269, 0.332, 6.639], [8.254, 7.881, 8.46], [9.466, 2.913, 10.298], [8.756, 3.938, 7.895], [3.432, 5.638, 8.343], [9.342, 2.672, 8.726], [3.049, 1.49, 10.973], [3.199, 8.459, 11.741], [7.254, 4.176, 10.33], [4.387, 8.6, 10.62], [4.753, 4.039, 10.725], [7.003, 0.866, 16.368], [1.481, 7.05, 10.16], [0.407, 1.832, 6.594], [3.043, 1.366, 8.312], [9.001, 9.326, 8.443], [4.945, 4.82, 6.213], [0.233, 7.231, 5.544], [1.744, 9.801, 10.146], [9.237, 6.753, 5.983], [3.897, 7.623, 9.472], [8.638, 3.799, 6.268], [2.546, 6.866, 8.968], [3.883, 5.871, 6.788], [1.753, 7.31, 6.07], [1.666, 8.402, 11.138], [0.205, 9.372, 16.047], [3.798, 3.022, 12.928], [9.83, 2.774, 5.767], [2.514, 5.866, 5.892], [5.71, 3.415, 8.241], [3.456, 2.03, 17.773], [3.813, 1.482, 12.418], [7.04, 8.724, 6.066], [7.599, 3.321, 15.166], [4.336, 5.459, 15.446], [8.46, 1.379, 8.248], [5.943, 3.382, 9.824], [0.797, 8.826, 17.423], [4.424, 7.41, 6.812], [7.377, 8.544, 11.289], [5.634, 8.903, 5.262], [4.577, 4.319, 12.322], [8.387, 3.574, 11.354], [9.16, 6.843, 7.606], [8.917, 5.226, 5.555], [2.975, 0.438, 9.746], [7.986, 7.665, 10.033], [3.354, 1.25, 6.744], [6.888, 8.104, 7.588], [9.003, 4.735, 12.248], [7.098, 3.296, 5.971], [4.581, 2.198, 6.232], [8.854, 0.055, 7.398], [4.354, 10.066, 9.905], [7.304, 6.716, 14.915], [1.863, 7.658, 7.69], [5.897, 4.606, 13.186], [0.048, 3.073, 17.19], [6.714, 1.122, 11.493], [8.114, 7.74, 5.32], [9.029, 1.774, 24.723], [6.512, 5.269, 19.263], [9.401, 5.488, 15.252], [6.22, 1.771, 24.773], [9.03, 5.276, 24.721], [5.234, 2.986, 16.177], [1.29, 3.522, 22.962], [3.785, 8.772, 24.724], [7.659, 3.656, 19.069], [0.386, 7.382, 19.993], [6.296, 4.914, 15.135], [10.324, 0.02, 24.35], [2.093, 5.182, 17.224], [8.843, 3.443, 20.573], [3.78, 1.778, 24.719], [2.614, 5.389, 21.102], [7.657, 1.773, 23.25], [2.271, 3.376, 15.519], [3.821, 7.021, 22.764], [4.765, 4.244, 18.694], [9.036, 8.774, 24.724], [0.454, 10.192, 20.016], [7.439, 8.393, 17.03], [3.777, 5.276, 24.725], [6.219, 5.272, 24.774], [3.815, 3.529, 22.764], [1.234, 5.564, 19.163], [5.074, 7.022, 24.35], [8.511, 6.599, 16.904], [2.409, 5.274, 23.248], [9.112, 0.222, 20.562], [3.79, 3.676, 20.576], [9.149, 6.829, 20.7], [6.54, 3.523, 22.961], [10.327, 7.023, 24.346], [2.755, 7.025, 19.077], [7.864, 1.734, 21.222], [2.642, 1.75, 21.041], [1.641, 7.084, 15.441], [9.066, 3.521, 22.767], [5.028, 0.985, 17.01], [1.614, 8.793, 19.228], [7.657, 5.273, 23.25], [4.099, 7.012, 20.612], [9.069, 0.021, 22.766], [0.97, 5.273, 24.771], [10.08, 2.629, 14.703], [6.878, 8.792, 19.01], [0.97, 1.772, 24.777], [6.226, 8.774, 24.776], [6.543, 0.022, 22.958], [5.069, 3.523, 24.348], [7.761, 5.319, 21.124], [8.315, 0.067, 14.168], [6.545, 7.024, 22.963], [5.077, 0.021, 24.348], [1.293, 0.023, 22.962], [3.82, 0.019, 22.767], [8.14, 8.692, 20.997], [9.07, 7.024, 22.764], [8.076, 6.869, 18.99], [2.412, 8.774, 23.25], [2.406, 1.773, 23.251], [9.801, 0.201, 16.391], [5.388, 8.986, 20.786], [1.296, 7.024, 22.956], [3.854, 0.037, 15.839], [10.32, 3.521, 24.35], [6.933, 5.384, 17.115], [7.662, 8.773, 23.251], [0.977, 8.771, 24.773], [10.22, 4.988, 20.406], [5.842, 9.151, 14.337], [1.059, 5.264, 13.812], [0.78, 7.915, 12.414], [5.072, 1.9, 20.459], [5.525, 7.126, 19.152], [3.653, 3.956, 16.943], [2.854, 10.416, 19.014], [1.465, 1.656, 19.139], [5.143, 5.222, 20.885], [0.479, 4.355, 15.794], [7.438, 10.186, 11.207], [3.456, 8.499, 14.286], [7.734, 2.246, 12.122], [4.263, 0.12, 20.542], [9.68, 6.433, 13.181], [10.115, 2.041, 20.026], [8.14, 10.316, 18.966], [2.658, 6.643, 14.007], [5.783, 8.21, 11.291], [2.988, 0.52, 13.404], [7.561, 8.863, 14.763], [2.176, 3.704, 19.285], [10.239, 5.818, 17.671], [5.444, 10.242, 18.522], [8.642, 1.744, 15.666], [9.614, 8.281, 15.364], [2.833, 8.793, 21.074], [1.349, 9.875, 15.03], [3.622, 5.668, 12.516]]}, "structure_after_r2SCAN": {"cell_angstrom": [10.5, 10.5, 30.0], "elements": "Si O Si O O O O O O Si O O Si O O O Si O O O Si O O O Si O O O O O Si O Si Si Si Si Si Si O O O O O Si Si O O O Si O O Si O Si Si O O Si O Si O O O O Si O O O O O Si O O Hf O O O O O O O O Hf Hf O Hf O O Hf O O O O O O O O O Hf Hf Hf Hf Hf Hf Hf O Hf O O O O O Hf Hf Hf Hf O O O Hf O O O Hf O O O Hf O O O O O Hf Hf O O O O Hf O Hf O O O O O O O U O Yb O U O O O U Yb O O U O O U O O O U O O O O", "tags": "00101001100001000111111100000101000011100011011011010110011001000110111021122122111211212121211222121211122111121121221122221122221212211212122111111111111111111111111111111", "positions_angstrom": [[4.132, 8.754, 5.924], [2.688, 8.373, 5.223], [2.786, 10.185, 14.623], [7.721, 10.191, 6.286], [8.073, 8.2, 12.619], [3.812, 10.216, 6.532], [1.936, 1.716, 6.043], [6.119, 1.881, 10.113], [5.303, 1.153, 12.398], [5.612, 3.394, 6.636], [0.353, 2.418, 8.133], [10.269, 0.332, 6.639], [8.254, 7.881, 8.46], [9.446, 2.942, 10.296], [8.756, 3.938, 7.895], [3.432, 5.638, 8.343], [9.342, 2.672, 8.726], [3.004, 1.587, 10.936], [3.139, 8.496, 11.741], [7.223, 4.258, 10.287], [4.35, 8.641, 10.627], [4.706, 4.137, 10.693], [6.748, 1.065, 16.106], [1.466, 7.085, 10.15], [0.407, 1.832, 6.594], [3.043, 1.366, 8.312], [9.001, 9.326, 8.443], [4.945, 4.82, 6.213], [0.233, 7.231, 5.544], [1.723, 9.866, 10.111], [9.237, 6.753, 5.983], [3.871, 7.658, 9.48], [8.638, 3.799, 6.268], [2.546, 6.866, 8.968], [3.883, 5.871, 6.788], [1.753, 7.31, 6.07], [1.626, 8.48, 11.065], [0.018, 9.699, 15.966], [3.696, 3.181, 12.894], [9.83, 2.774, 5.767], [2.514, 5.866, 5.892], [5.71, 3.415, 8.241], [3.256, 2.334, 17.685], [3.745, 1.64, 12.386], [7.04, 8.724, 6.066], [7.373, 3.642, 15.153], [4.043, 5.714, 15.278], [8.46, 1.379, 8.248], [5.902, 3.46, 9.815], [0.609, 9.113, 17.32], [4.424, 7.41, 6.812], [7.313, 8.654, 11.264], [5.634, 8.903, 5.262], [4.453, 4.483, 12.264], [8.357, 3.658, 11.302], [9.16, 6.843, 7.606], [8.917, 5.226, 5.555], [2.959, 0.5, 9.743], [7.978, 7.736, 10.056], [3.354, 1.25, 6.744], [6.888, 8.104, 7.588], [8.958, 4.863, 12.142], [7.098, 3.296, 5.971], [4.581, 2.198, 6.232], [8.854, 0.055, 7.398], [4.325, 10.117, 9.95], [6.954, 7.073, 14.873], [1.863, 7.658, 7.69], [5.758, 4.84, 13.131], [-0.66, 3.389, 16.891], [6.655, 1.242, 11.497], [8.114, 7.74, 5.32], [8.737, 2.17, 24.534], [6.226, 5.656, 19.125], [9.146, 5.893, 15.027], [5.928, 2.168, 24.584], [8.738, 5.673, 24.532], [4.991, 3.316, 16.079], [0.998, 3.919, 22.773], [3.493, 9.169, 24.535], [7.302, 4.017, 18.958], [0.102, 7.729, 19.814], [6.043, 5.21, 15.065], [10.032, 0.417, 24.161], [1.774, 5.501, 17.044], [8.549, 3.82, 20.403], [3.488, 2.175, 24.53], [2.315, 5.754, 20.916], [7.365, 2.17, 23.062], [1.911, 3.525, 15.562], [3.529, 7.418, 22.576], [4.447, 4.67, 18.545], [8.744, 9.171, 24.535], [0.183, 10.57, 19.866], [7.141, 8.741, 16.913], [3.485, 5.673, 24.536], [5.927, 5.668, 24.586], [3.523, 3.926, 22.576], [0.957, 5.934, 18.993], [4.782, 7.419, 24.161], [8.235, 6.943, 16.766], [2.117, 5.67, 23.06], [8.836, 0.618, 20.38], [3.494, 4.063, 20.419], [8.876, 7.191, 20.536], [6.248, 3.92, 22.772], [10.035, 7.419, 24.157], [2.481, 7.381, 18.925], [7.591, 2.114, 21.042], [2.365, 2.146, 20.863], [1.37, 7.318, 15.232], [8.774, 3.918, 22.578], [4.864, 1.327, 16.872], [1.355, 9.146, 19.14], [7.365, 5.67, 23.061], [3.814, 7.383, 20.451], [8.777, 0.418, 22.577], [0.678, 5.67, 24.583], [9.834, 3.022, 14.441], [6.647, 9.153, 18.892], [0.678, 2.168, 24.588], [5.934, 9.171, 24.587], [6.251, 0.418, 22.769], [4.777, 3.92, 24.159], [7.48, 5.712, 20.948], [8.233, 0.42, 14.092], [6.253, 7.421, 22.775], [4.785, 0.418, 24.16], [1.001, 0.42, 22.773], [3.528, 0.416, 22.578], [7.854, 9.07, 20.8], [8.778, 7.421, 22.575], [7.819, 7.238, 18.823], [2.12, 9.171, 23.061], [2.114, 2.17, 23.062], [9.746, 0.609, 16.302], [5.118, 9.359, 20.661], [1.004, 7.421, 22.767], [3.692, 0.252, 15.824], [10.028, 3.918, 24.161], [6.675, 5.722, 17.006], [7.37, 9.17, 23.062], [0.685, 9.168, 24.584], [9.924, 5.36, 20.204], [5.728, 9.529, 13.953], [0.913, 5.454, 13.697], [0.709, 8.057, 12.341], [4.795, 2.332, 20.355], [5.262, 7.523, 19.023], [3.339, 4.24, 16.847], [2.614, 10.752, 18.909], [1.198, 1.974, 19.024], [4.848, 5.6, 20.729], [0.154, 4.671, 15.612], [7.34, 10.291, 11.194], [3.338, 8.674, 14.318], [7.684, 2.372, 12.111], [4.046, 0.516, 20.381], [9.552, 6.622, 12.967], [9.805, 2.42, 19.798], [7.894, 10.676, 18.78], [2.506, 6.881, 13.862], [5.747, 8.237, 11.27], [2.919, 0.668, 13.36], [7.345, 9.199, 14.683], [1.89, 4.057, 19.076], [9.942, 6.108, 17.49], [5.23, 10.682, 18.473], [8.463, 2.05, 15.505], [9.341, 8.642, 15.384], [2.558, 9.152, 20.92], [1.197, 10.076, 14.927], [3.454, 5.797, 12.422]]}, "run_times": ["melt and quench of 2 cells with the learned potential PET-MAD, 64 runs (173 atoms): 2,969 to 5,810 s each on 4 vCPUs (AMD EPYC, Intel Xeon).", "r²SCAN relaxation in VASP, 127 runs (173 atoms): 1,730 to 6,597 s each on 16 vCPUs (AMD EPYC, Intel Xeon).", "HSE06 single point in VASP, 4 runs (173 atoms): 1,782 to 3,195 s each on 16 vCPUs (AMD EPYC, Intel Xeon).", "r²SCAN relaxation in VASP, with no result as it passed its time limit: 24,004 s on 16 vCPUs (Intel Xeon)."]}